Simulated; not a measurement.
{"formula": "Y2MnSnO6", "space_group": "R3", "property": "magnetic ground state among collinear orders", "method": {"name": "r²SCAN+U (U = 1.7 eV on Mn)", "program": "dft", "known_error": "On oxides and halides with a U in our tests, it told rightly whether a magnet has a net moment or is an antiferromagnet in 158 of 184, missed measured ordered moments by 0.3 μB on average, and gave an order to 10 of 11 that really have none."}, "notes": ["The moments are spins alone, and a site's is that within a sphere whose radius is about 0.4 of its atom's shortest bond.", "A label such as O2 counts that element's sites, in the structure's order.", "The values with spin–orbit coupling rest on a further run, with no atom moved and the spins started along c. All the others leave it out.", "In our tests on oxides of divalent Mn or Ni, the gap in r²SCAN with a U was mostly too narrow, by up to 1.8 eV."], "caution": "Some of these results are doubtful; see the notes after them.", "structure": {"cell": {"a": 5.591, "c": 14.543}, "sites": [["Y", "3a", 0, 0, 0], ["Y", "3a", 0, 0, 0.4978], ["Mn", "3a", 0, 0, 0.2219], ["Sn", "3a", 0, 0, 0.7124], ["O", "9b", 0.05, 0.3446, 0.7791], ["O", "9b", 0.0592, 0.689, 0.283]], "relaxed_in": "r²SCAN+U (U = 1.7 eV on Mn)", "starting_structure": "a calculated one from the Alexandria database"}, "values": {"magnetic_order": "antiferromagnetic", "kind_of_order_is_decided_in_this_method": true, "net_moment_μB_per_formula_unit": 0.0, "site_moments_μB": {"Mn": [4.19, -4.19], "O2": [0.03, -0.03]}, "with_spin_orbit": {"sizes_of_spin_moments_μB": {"Mn": 4.18}}, "without_it_on_the_same_k_points": {"sizes_of_spin_moments_μB": {"Mn": 4.19}}, "list_of_orders": [{"order": "the ground state's order (spins opposed in 2/3 of the Mn–Mn pairs at 5.59 Å and 2/3 at 5.82 Å)", "energy_meV_per_magnetic_atom": -2.3}, {"order": "spins opposed in none of the Mn–Mn pairs at 5.59 Å and all at 5.82 Å", "energy_meV_per_magnetic_atom": -1.6}, {"order": "spins opposed in 2/3 of the Mn–Mn pairs at 5.59 Å and 1/3 at 5.82 Å", "energy_meV_per_magnetic_atom": -1.6}, {"order": "parallel spins", "energy_meV_per_magnetic_atom": 0}]}, "ground_state": {"method": "r²SCAN+U", "program": "dft", "energy_above_hull_meV_per_atom": 59}, "notes_on_the_results": {"notes": ["By their coarse meshes of k-points, the list's energies can be several meV off.", "Spins are opposed in 2/3 of the Mn–Mn pairs at 5.59 Å and in 2/3 at 5.82 Å. The spins form alternating (012) layers, 4.0 Å apart.", "This is the lowest state found from four collinear starts. The list's distances and energies, per Mn, are from rougher runs with fewer k-points, on the structure relaxed from parallel spins. With the full k-points, and relaxed only where that promised a gain, this state lies 2.3 meV per Mn below parallel spins."]}}